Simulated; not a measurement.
{"formula": "RbPrNb2O7", "space_group": "Imma", "property": "Bader charges", "method": {"name": "r²SCAN, with Bader's analysis of the density", "program": "our DFT code", "known_error": "In our tests on ten compounds of lanthanides with 4f in the core, our DFT code's charge on the lanthanide was 0.03 to 0.08 e higher than VASP's, and no other element's differed by more."}, "notes": ["Sites are numbered by element in the order of the structure's list, and are given only where an element's atoms differ by 0.05 e or more.", "A Bader charge is not an oxidation state: in a salt it's usually smaller, and in an alloy it also counts how the atoms share the space.", "Our own script averages the atoms' charges, and gives any maximum of the density on a bond between two like atoms of a non-metal or metalloid to those atoms.", "The remaining notes are on the crystal's structure and ground state.", "Pr is calculated as trivalent, with its 4f electrons held in the core, so their moment and levels are left out. Its PAW file is pslibrary's, regenerated with an added f projector that was set by agreement with VASP.", "Pr's filled 4f level can really lie above the anions' bands, and narrow the gap greatly.", "The gap in r²SCAN is usually too narrow, unless a real 4f level lies inside it."], "values": {"mean_charges_e": {"Rb": 0.9, "Pr": 2.25, "Nb": 2.84, "O": -1.26}, "charges_of_unlike_sites_e": {"O1": -1.4, "O2": -1.28, "O3": -1.32, "O4": -1.11}, "mean_basin_volumes_Å3": {"Rb": 27.6, "Pr": 16.2, "Nb": 9.3, "O": 14.9}}, "structure": {"cell": {"a": 5.463, "b": 22.111, "c": 5.523}, "sites": [["Rb", "4a", 0, 0, 0], ["Pr", "4e", 0, 0.25, 0.0108], ["Nb", "8h", 0, 0.1475, 0.5045], ["O", "4e", 0, 0.25, 0.4362], ["O", "8g", 0.25, 0.1556, 0.25], ["O", "8g", 0.25, 0.6766, 0.25], ["O", "8h", 0, 0.0685, 0.5545]], "relaxed_in": "r²SCAN", "starting_structure": "a calculated one from the Materials Project"}, "ground_state": {"method": "r²SCAN", "program": "our DFT code", "energy_above_hull_meV_per_atom": 25, "magnetic_order_without_4f_moments": "none"}, "run_times": {"this_property": ["Our DFT code, r²SCAN single point with Bader charges (22 atoms, 147 k-points): 14 s on 16 vCPUs (AMD EPYC)."]}}